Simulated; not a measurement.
{"formula": "Pb3Te2At2", "space_group": "C2/m", "property": "orbital make-up of the electronic states", "method": {"name": "r²SCAN+rVV10, with Löwdin's projections of the states", "program": "our DFT code", "known_error": "In our tests on 61 crystals, our DFT code and VASP agreed within 0.05 eV on a centre and 1 point on a share nine times in ten, but another choice of orbitals often changes a share by 10 to 60% of itself, and typically moves a centre by 0.1 eV, or by 0.3 for an early metal's d and 0.7 for a metal's p."}, "notes": ["Our DFT code projects the states on free atoms' orbitals, made orthogonal by Löwdin's method, and our own script averages over energy, so counts and shares are approximate.", "A shell's centre is the mean energy of the middle 80% of its filled states, over all its element's atoms, and its marks are the means around their 10% and 90% points. Its count includes its share of the bonds, so a formally empty shell has one too.", "Energies are from the valence-band top, and states are counted down to −17 eV. A shell may have gaps between its marks, so its centre is a mean and needn't be a level. Weight in a distant band can pull a mark far out, and the centre too.", "The shares of the highest filled and the lowest empty state are means over any states that are degenerate with them. Those within 0.3 eV can differ, since a flatter band nearby can outweigh that state.", "The rest of the states lies in shells that aren't named, such as most elements' outer s, or in no orbital, as between the atoms.", "These states are calculated without spin–orbit coupling, which would split At 6p, Pb 6p and Te 5p, and could mix or swap the make-up of the band edges.", "The remaining notes are on the crystal's structure and ground state.", "Nearly all the compounds of At from which the hull is built are copies of like elements' compounds, so a missing competing phase is likelier than usual.", "Spin–orbit coupling, left out unless a result names it, is strong in At. In our r²SCAN tests it raised four astatides' formation energies by 0.2 eV per At atom, lowered KAtF₄'s by as much, and narrowed the astatides' gaps by up to 0.9 eV.", "The ground state's two gaps alone don't show whether spin–orbit coupling has inverted the bands.", "Without spin–orbit coupling, the gap in r²SCAN+rVV10 of a compound of Pb, Bi or Po can be far wider than the real one, as it is in PbTe and Bi₂Te₃.", "With spin–orbit coupling a gap in r²SCAN+rVV10 is usually too narrow, unless the bands are inverted, so it needn't be nearer the real one than the gap without."], "values": {"filled_shells": {"Pb 6s": {"electrons_per_atom": 2.0, "centre_eV": -7.6, "lower_mark_eV": -9.6, "upper_mark_eV": -2.3}, "Pb 6p": {"electrons_per_atom": 1.8, "centre_eV": null, "lower_mark_eV": null, "upper_mark_eV": -1.2}, "Te 5s": {"electrons_per_atom": 1.8, "centre_eV": -10.5, "lower_mark_eV": -11.5, "upper_mark_eV": -7.1}, "Te 5p": {"electrons_per_atom": 4.4, "centre_eV": -1.82, "lower_mark_eV": -4.9, "upper_mark_eV": -0.6}, "At 6p": {"electrons_per_atom": 5.2, "centre_eV": -2.15, "lower_mark_eV": -3.7, "upper_mark_eV": -0.9}}, "shares_within_0.3_eV_of_the_valence_band_top_percent": {"Te 5p": 62, "Pb 6s": 17, "At 6p": 12, "Pb 6p": 7, "the rest": 2}, "shares_within_0.3_eV_of_the_conduction_band_bottom_percent": {"Pb 6p": 75, "Te 5s": 8, "At 6p": 5, "Te 5p": 4, "the rest": 8}, "shares_of_the_highest_filled_state_percent": {"Te 5p": 70, "Pb 6s": 18, "At 6p": 9, "Pb 6p": 1, "the rest": 2}, "shares_of_the_lowest_empty_state_percent": {"Pb 6p": 77, "Te 5s": 11, "At 6p": 2, "Te 5p": 1, "the rest": 8}}, "structure": {"cell": {"a": 15.177, "b": 4.581, "c": 8.041, "beta": 98.43}, "sites": [["Pb", "2a", 0, 0, 0], ["Pb", "4i", 0.2559, 0, 0.776], ["Te", "4i", 0.3737, 0, 0.1233], ["At", "4i", 0.1141, 0, 0.3825]], "relaxed_in": "r²SCAN+rVV10", "starting_structure": "a guess, made by putting other elements into another crystal's structure, with its cell estimated from like compounds, by learned potentials and a fit to DFT's volumes"}, "ground_state": {"method": "r²SCAN+rVV10", "program": "our DFT code", "energy_above_hull_meV_per_atom": 28, "magnetic_order": "none"}, "notes_on_the_results": {"notes": ["Part of Pb 6p lies far down, among the s bands, which pull its lower mark down to −9.9 eV, and can pull its centre too, which comes out at −3.17 eV, so neither is given as a value."]}, "run_times": {"this_property": ["Our DFT code, r²SCAN+rVV10 single point with density of states (7 atoms, 144 k-points, 1,183-point k-mesh for the density of states): 56 s on 16 vCPUs (Intel Xeon)."]}}